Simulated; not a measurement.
{"formula": "Fe(SO4)F", "space_group": "P-1", "property": "altermagnetism and spin splitting", "method": {"name": "r²SCAN+U (U = 2.5 eV on Fe)", "program": "dft", "known_error": "Its classing of a given order agreed with a second analysis for all 137 antiferromagnets in our tests, so it is as sure as the calculated order and structure."}, "notes": ["The remaining notes are on the crystal's structure and ground state.", "In our tests on oxides, the gap in r²SCAN with a U missed measured ones by 0.5 eV on average, and was about as often too wide as too narrow.", "r²SCAN+U can choose the wrong magnetic order, or give one to a crystal that really has none."], "structure": {"cell": {"a": 5.185, "b": 5.148, "c": 7.374, "alpha": 68.37, "beta": 68.73, "gamma": 84.44}, "sites": [["Fe", "1a", 0, 0, 0], ["Fe", "1g", 0, 0.5, 0.5], ["S", "2i", 0.3624, 0.0719, 0.262], ["O", "2i", 0.2429, 0.2086, 0.4162], ["O", "2i", 0.2249, 0.1639, 0.1059], ["O", "2i", 0.3409, 0.8458, 0.8421], ["O", "2i", 0.3305, 0.7651, 0.3705], ["F", "2i", 0.0597, 0.3465, 0.7634]], "relaxed_in": "r²SCAN+U (U = 2.5 eV on Fe)", "starting_structure": "a calculated one from the Materials Project"}, "values": {"is_altermagnet": false, "largest_spin_moment_within_a_sphere_μB": 4.04}, "measured": ["Measured on FeSO4F (C2/c): ordered moment 4.32 μB (for Fe, at 2 K, by neutron diffraction).", "Measured on FeSO4F (C2/c): ordered moment 4.32 μB (for Fe, 2 K, neutron powder diffraction)."], "ground_state": {"method": "r²SCAN+U", "program": "dft", "energy_above_hull_meV_per_atom": 0, "magnetic_order": "antiferromagnetic"}, "notes_on_the_results": {"notes": ["In the calculated order, spins are opposed in all of the Fe1–Fe2 pairs at 3.64 Å and in all of the Fe1–Fe1 pairs at 5.15 Å. An element's sites are numbered as they come in the structure. The real crystal's pattern can be another.", "It isn't an altermagnet, since a translation takes one spin's atoms to the other's, which makes the two spins' bands the same at every k-point. None of the orders that were searched is one."]}}